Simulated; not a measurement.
{"formula": "Mg3TiO2(BO3)2", "space_group": "Pmc2_1", "property": "spin–orbit splittings at the band edges", "method": {"name": "r²SCAN with spin–orbit coupling", "program": "dft", "known_error": "In our tests on 11 semiconductors with no atom heavier than tellurium, r²SCAN's split-off energies were typically 5% under the measured ones (in Carrier and Wei, arXiv:cond-mat/0403409), while its gaps are usually too narrow, and its spin splittings have had only one test against measurement (Sakano et al., arXiv:1205.3005)."}, "notes": ["The bands, and so the gap, were made self-consistent with spin–orbit coupling, with no atom moved.", "Coordinates of k are in the reciprocal axes of the conventional cell.", "The remaining notes are on the crystal's structure and ground state.", "The gap in r²SCAN is typically 20 to 30% too narrow, by our tests."], "structure": {"cell": {"a": 3.091, "b": 9.391, "c": 9.288}, "sites": [["Mg", "2a", 0, 0.0697, 0], ["Mg", "2a", 0, 0.3205, 0.4737], ["Mg", "2b", 0.5, 0.4355, 0.2045], ["Ti", "2b", 0.5, 0.184, 0.7091], ["B", "2a", 0, 0.3808, 0.9302], ["B", "2b", 0.5, 0.121, 0.2728], ["O", "2a", 0, 0.1299, 0.6026], ["O", "2a", 0, 0.2464, 0.8582], ["O", "2a", 0, 0.3833, 0.0746], ["O", "2a", 0, 0.4971, 0.3496], ["O", "2b", 0.5, 0.007, 0.8521], ["O", "2b", 0.5, 0.1114, 0.1278], ["O", "2b", 0.5, 0.2501, 0.3427], ["O", "2b", 0.5, 0.3555, 0.6241]], "relaxed_in": "r²SCAN", "starting_structure": "a calculated one from the Materials Project"}, "values": {"r²SCAN_gap_without_the_coupling_eV": 2.81, "r²SCAN_gap_with_the_coupling_eV": 2.81, "valence_top_at": "Γ", "conduction_bottom_at": "zone-boundary point k = (0, 0.5, 0)", "valence_spin_splitting_meV": 0, "valence_spin_splitting_coefficient_α_eV_Å": "under 0.05", "conduction_spin_splitting_meV": 0, "conduction_spin_splitting_coefficient_α_eV_Å": "under 0.05"}, "ground_state": {"method": "r²SCAN", "program": "dft", "energy_above_hull_meV_per_atom": 10, "magnetic_order": "none"}, "notes_on_the_results": {"notes": ["Without the coupling, neither edge is a threefold level that lies clear of the other bands, so no split-off energy is given.", "Spins at the valence edge: the band's two branches lie within 1 meV of each other. Near Γ they have no splitting that is linear in k, or one with a coefficient under 0.05 eV Å. The fit gives about 0.007, which is too small to be resolved here.", "Spins at the conduction edge: the band's two branches lie within 1 meV of each other. Near the zone-boundary point k = (0, 0.5, 0) they have no splitting that is linear in k, or one with a coefficient under 0.05 eV Å. The fit gives about 0.015, which is too small to be resolved here."]}, "run_times": {"this_property": ["r²SCAN+SOC single point with band energies (28 atoms, 32 k-points, with a search for the band edges over many further k-points): 91 s on 16 vCPUs (AMD EPYC)."]}}